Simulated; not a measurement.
{"formula": "Cs4Ce3PuSe8", "space_group": "R-3m", "property": "band gap", "method": {"name": "HSE06, without phonons or spin–orbit coupling", "program": "dft", "known_error": "We have no test on such magnets, and in our tests on four magnetic dioxides of actinides HSE06 missed the measured gap by 0.3 eV on average."}, "notes": ["Whether the gap is direct is left open, since the calculated cell is nearly 4 copies of a smaller one, whose bands it folds together.", "HSE06 with spin–orbit coupling isn't set up here for magnets.", "Spin–orbit coupling, which is left out, splits a partly filled f shell, and may change this gap markedly.", "The remaining notes are on the crystal's structure and ground state.", "r²SCAN leaves the 4f electron of trivalent Ce at the Fermi level, which can make an insulator a metal. A partly filled 4f shell has several states in r²SCAN, and a calculation can end in one that is up to 0.1 eV per atom above the lowest.", "A partly filled 5f shell has several states in r²SCAN, and a calculation can end in one that is up to 0.1 eV per atom above the lowest, with another gap and another ranking of the magnetic orders.", "r²SCAN puts the filled 5f levels of plutonium too high and the empty ones too low, so the real gap may be much wider than r²SCAN's.", "r²SCAN+rVV10 can choose the wrong magnetic order, or give one to a crystal that really has none."], "caution": "The crystal's structure or ground state is in some doubt; see the notes after the results.", "structure": {"cell": {"a": 8.785, "c": 24.88}, "sites": [["Cs", "3a", 0, 0, 0], ["Cs", "9e", 0.5, 0, 0], ["Ce", "9d", 0.5, 0, 0.5], ["Pu", "3b", 0, 0, 0.5], ["Se", "6c", 0, 0, 0.2308], ["Se", "18h", 0.168, 0.832, 0.1035]], "relaxed_in": "r²SCAN+rVV10", "starting_structure": "a calculated one from the Alexandria database"}, "values": {"band_gap_eV": 2.4, "gap_type": null, "least_direct_gap_eV": null, "band_gap_with_spin_orbit_eV": null}, "ground_state": {"method": "r²SCAN+rVV10", "program": "dft", "energy_above_hull_meV_per_atom": 1, "band_gap_eV": 0.36, "magnetic_order": "ferrimagnetic", "kind_of_order_is_decided_in_this_method": false}, "notes_on_the_results": {"notes": ["The remaining notes are on the crystal's structure and ground state.", "The ground state's moments on plutonium are the spins alone, without the orbital moments that spin–orbit coupling brings. The real moments on plutonium, and their order, may be quite different, or they may vanish.", "The magnetic order is undecided, since the lowest states are too close to rank with confidence."]}, "run_times": {"this_property": ["HSE06 single point with band energies (16 atoms, 16 k-points, bands at 3 k-points, spin-polarised): 25 min on 16 vCPUs (Intel Xeon).", "HSE06 single point with band energies (16 atoms, 16 k-points, bands at 3 k-points, spin-polarised): 8.6 min on 32 vCPUs (Intel Xeon).", "PBEsol+U single point, with its SCF unconverged (16 atoms, 9 k-points, spin-polarised): 2.7 min on 4 vCPUs (Intel Xeon).", "PBEsol+U single point, 2 runs (16 atoms, 9 k-points, spin-polarised): 50 s to 8.6 min each on 4 vCPUs (Intel Xeon).", "PBEsol+U search for the lowest filling of the orbitals (16 atoms, 9 k-points, spin-polarised, light settings): 6.9 min on 4 vCPUs (Intel Xeon).", "Together these used 12 vCPU-hours."]}}